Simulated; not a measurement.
{"formula": "TiTa14W", "space_group": "Cmmm", "property": "orbital make-up of the electronic states", "method": {"name": "r²SCAN, with Löwdin's projections of the states", "program": "our DFT code", "known_error": "In our tests on 61 crystals, our DFT code and VASP agreed within 0.05 eV on a centre and 1 point on a share nine times in ten, but another choice of orbitals often changes a share by 10 to 60% of itself, and typically moves a centre by 0.1 eV, or by 0.3 for an early metal's d and 0.7 for a metal's p."}, "notes": ["Our DFT code projects the states on free atoms' orbitals, made orthogonal by Löwdin's method, and our own script averages over energy, so counts and shares are approximate.", "A shell's centre is the mean energy of the middle 80% of its filled states, over all its element's atoms, and its marks are the means around their 10% and 90% points. Its count includes its share of the bonds, so a formally empty shell has one too.", "Energies are from the Fermi level, and states are counted down to −17 eV. A shell may have gaps between its marks, so its centre is a mean and needn't be a level. Weight in a distant band can pull a mark far out, and the centre too.", "Densities of states are of both spins, and are converged to about 5%, except beside narrow peaks and in dips. Those at the Fermi level are averaged over about 0.1 eV, so beside a steep edge they take in its tail.", "The rest of the states lies in shells that aren't named, such as most elements' outer s, or in no orbital, as between the atoms. Most metals' empty p shells aren't projected on, so their neighbours' counts and shares take in part of that weight.", "These states are calculated without spin–orbit coupling, which would split Ta 5d and W 5d."], "caution": "The crystal's structure or ground state is in some doubt; see the notes after the results.", "structure": {"cell": {"a": 6.597, "b": 9.304, "c": 9.292}, "sites": [["Ti", "2a", 0, 0, 0], ["Ta", "2c", 0.5, 0, 0.5], ["Ta", "2d", 0, 0, 0.5], ["Ta", "4e", 0.25, 0.25, 0], ["Ta", "4f", 0.25, 0.25, 0.5], ["Ta", "8n", 0, 0.2456, 0.2494], ["Ta", "8o", 0.2559, 0, 0.2445], ["W", "2b", 0.5, 0, 0]], "relaxed_in": "r²SCAN", "starting_structure": "a calculated one from the Alexandria database"}, "values": {"filled_shells": {"Ti 3d": {"electrons_per_atom": 2.8, "centre_eV": -1.33, "lower_mark_eV": -3.4, "upper_mark_eV": -0.2}, "Ta 5d": {"electrons_per_atom": 4.0, "centre_eV": -1.76, "lower_mark_eV": -3.8, "upper_mark_eV": -0.3}, "W 5d": {"electrons_per_atom": 5.1, "centre_eV": -1.93, "lower_mark_eV": -3.8, "upper_mark_eV": -0.6}}, "states_at_the_fermi_level_per_eV_per_atom": 1.21, "mean_states_per_eV_per_atom_in_ranges_from_the_fermi_level": {"−1.5 to 0 eV": 1.47, "−0.3 to 0 eV": 1.39, "0 to 0.3 eV": 1.07, "0 to 1.5 eV": 0.61}, "shares_at_the_fermi_level_percent": {"Ta 5d": 72, "Ti 3d": 9, "W 5d": 3, "the rest": 16}, "states_at_the_fermi_level_per_eV_per_atom_of_its_element": {"Ti 3d": 1.8, "Ta 5d": 1.0, "W 5d": 0.5}}, "ground_state": {"method": "r²SCAN", "program": "our DFT code", "energy_above_hull_meV_per_atom": 21, "magnetic_order": "ferromagnetic", "kind_of_order_is_decided_in_this_method": false}, "notes_on_the_results": {"notes": ["Within 1.5 eV of the Fermi level the density of states, per eV and atom and averaged over about 0.1 eV, is highest (1.75) at −1.40 eV. It stays above half of that from −1.78 to +0.47 eV, which reaches beyond those 1.5 eV. Within 1.5 eV of the Fermi level it is lowest (0.25) at +1.30 eV.", "The remaining notes are on the crystal's structure and ground state.", "The magnetic order is undecided, since the lowest states are too close to rank with confidence. DFT often gives a metal weak moments that the real one lacks, so this one's may not be real."]}, "run_times": {"this_property": ["Our DFT code, r²SCAN single point with density of states (16 atoms, 196 k-points, 1,008-point k-mesh for the density of states, spin-polarised): 2.2 min on 16 vCPUs (AMD EPYC)."]}}